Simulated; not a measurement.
{"formula": "Sr4BiNTe", "space_group": "Cmcm", "property": "effective masses", "method": {"name": "r²SCAN+rVV10 without spin–orbit coupling or phonons, as the bare bands' conductivity masses, averaged over each edge's carriers at 300 K", "program": "The DFT code and BoltzTraP2 26.3.1", "known_error": "Without spin–orbit coupling, masses in compounds of Tl, Pb, Bi, Po or At can be far off, and in our tests on two lead chalcogenides were about four times the measured ones or more."}, "notes": ["A carrier's mass is the harmonic mean over directions.", "The distance to the next band is the least at one k-point, among the states within 0.1 eV of the edge.", "Spin–orbit coupling on its heavy atoms can change the masses markedly.", "Coordinates of k are in the reciprocal axes of the conventional cell.", "The remaining notes are on the crystal's structure and ground state.", "Without spin–orbit coupling, the gap in r²SCAN+rVV10 of a compound of Pb, Bi or Po can be far wider than the real one, as it is in PbTe and Bi₂Te₃.", "With spin–orbit coupling a gap in r²SCAN+rVV10 is usually too narrow, so it needn't be nearer the real one than the gap without."], "values": {"electron_mass_mₑ": 0.32, "electron_masses_by_direction_mₑ": {"along c": 0.24, "along a": 0.25, "along b": 0.88}, "electron_density_of_states_mass_mₑ": 0.36, "effective_density_of_conduction_states_at_300_K_per_cm3": 5.5e+18, "conduction_bottom_at": "zone-boundary point k = (0, 1, 0)", "distance_to_the_next_conduction_band_eV": 0.52, "hole_mass_mₑ": 0.52, "hole_masses_by_direction_mₑ": {"along c": 0.37, "along a": 0.44, "along b": 1.2}, "hole_density_of_states_mass_mₑ": 0.66, "effective_density_of_valence_states_at_300_K_per_cm3": 1.4e+19, "valence_top_at": "Γ", "distance_to_the_next_valence_band_eV": 0.0}, "structure": {"cell": {"a": 7.21, "b": 16.919, "c": 7.213}, "sites": [["Sr", "4c", 0, 0.0905, 0.25], ["Sr", "4c", 0, 0.406, 0.25], ["Sr", "8d", 0.25, 0.25, 0], ["Bi", "4c", 0, 0.8917, 0.25], ["N", "4c", 0, 0.2529, 0.25], ["Te", "4c", 0, 0.609, 0.25]], "relaxed_in": "r²SCAN+rVV10", "starting_structure": "a calculated one from the Alexandria database"}, "ground_state": {"method": "r²SCAN+rVV10", "program": "dft", "energy_above_hull_meV_per_atom": 32, "magnetic_order": "none"}, "run_times": {"this_property": ["r²SCAN+rVV10 single point with band energies, 6 runs (14 atoms, 75 k-points): from 9 s (bands at 27 k-points) to 28 s (bands at 320 k-points) on 16 vCPUs (AMD EPYC), summing to 1.8 min.", "BoltzTraP2, band interpolation and Boltzmann transport (14 atoms, 4 bands, 437 irreducible k-points): 13 s on 4 vCPUs (AMD EPYC).", "Together these used 30 vCPU-minutes."]}}